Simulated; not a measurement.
{"step": "Si–H + H₂O → Si–OH + H₂", "site": "a dangling bond on Si, backed by three Si (a centre of the Pb family)", "place": "1.2 Å into the Si from interface 2, Si(001) under SiO₂", "stack": "SiO₂ on Si(001) (model 2)", "series": ["a molecule that takes the H off one passivated site (at H136, a dangling bond on Si, backed by three Si (a centre of the Pb family)) in a stack of SiO₂ on Si(001) (model 2), by the molecule", "the step X–H + H₂O → X–OH + H₂ (X is the site's own atom), at the dangling bonds in a stack of SiO₂ on Si(001) (model 2)"], "model": "The clean cell has 257 atoms and is 12.2 × 12.2 Å in the plane. It repeats 18 Å of Si and 12 Å of amorphous SiO₂, with no vacuum. In the plane the Si has r²SCAN's lattice constant (a = 5.444 Å). The film is one small, fully bonded network of about 2.2 g/cm³, which stands in for the glass. The channel's atoms with one, two and three bonds to O number 5, 4 and 3 at interface 1, and 3, 4 and 5 at interface 2. The cell is one of 48 networks that were annealed by switching bonds under a model of springs, with six H atoms on chosen sorts of site. The learned potential PET-MAD relaxed the lowest, and r²SCAN chose among eight for a low energy, a clean gap, a small field in the channel and a usual density. The cell was aged until 47 anneals and pushes with PET-MAD proposed nothing that r²SCAN put 0.01 eV lower. r²SCAN then relaxed its atoms and its period. A real interface has many local structures, and this is only one.", "method": "Plane-wave PAW DFT in our DFT code, with waves that fade out about a cutoff of 510 eV and end at 561, the one k-point (¼, ¼, ¼) and 0.01 eV of Gaussian smearing. A model of springs sketched routes for this step, with its possible partners and the sides from which they meet. A learned potential followed those, and proposed 2 routes. The meta-GGA r²SCAN took a single point at each one's top, and relaxed the ends of each, with all atoms free in a fixed lattice. It ran a climbing-image nudged elastic band of five inner images on 2 of them, and the one with about the lowest top is given, with a preference for the named bonds and for low ends. The screened hybrid HSE06 then relaxed that route's ends and band again. The values in the double range-separated hybrid HISS are single points on HSE06's structures. The values in r²SCAN+rVV10 and the GGA RPBE are single points on r²SCAN's structures. The periodic images of each stage's fitted dipole are removed by this study's own model of layered dielectrics. Every functional's start, top and end were solved with a search for lower electronic states. This is one step at one site of one model, and another mechanism can be lower. The energies have no vibrations, tunnelling or temperature.", "known_errors": "Against 10 measured activation energies of H₂'s reaction with dangling bonds and of the H's loss, with zero-point terms, HSE06 was 0.35 eV off on average (16% of their size). That missed our marks, but beat predicting no change between like cases. The others' mean misses were: HISS 0.36 eV (17%), r²SCAN 0.39 eV (18%). At the Si and Ge of a channel, its barriers counted from H₂ in the gas were on average 0.33 eV too low (21%), and its energies to free an H atom 0.48 eV too high (18%). Some of the measured barriers count from H₂ dissolved in the oxide, which could move that first error by 0.1 eV (6%) either way. Those are all in Si, SiGe, SiC or SiO₂, and no other material's, passivant's or step's energy was checked. In 162 cases drawn at random, a wider search from another seed found a top over 0.1 eV lower in r²SCAN for 11, by up to 1.05 eV (65% of its barrier). In 124 cases, VASP's r²SCAN barrier on the same structures differed by 0.01 eV on average (0.9%).", "conventions": "The reaction energy is the end's less the start's. Each is this route's own local minimum, with the reactants or the products side by side, and their lowest form can lie well under it. Atoms keep their numbers in the clean stack, but for added ones and the site's own H, which follow those, and z runs across the layers. Each near atom is given in one periodic image, so a bond may cross the cell's edge. An IAO charge is an atom's charge in our DFT code's intrinsic atomic orbitals.", "bonds_in_HSE06": {"broken": ["Si4–H258", "O259–H261"], "formed": ["Si4–O259", "H258–H261"]}, "barrier_eV": {"HSE06": 1.89, "HISS": 2.05, "r²SCAN": 1.81, "r²SCAN+rVV10": 1.8, "RPBE": 1.73}, "reverse_barrier_eV": {"HSE06": 2.11, "HISS": 2.29, "r²SCAN": 2.14, "r²SCAN+rVV10": 2.12, "RPBE": 2.03}, "reaction_energy_eV": {"HSE06": -0.22, "HISS": -0.24, "r²SCAN": -0.33, "r²SCAN+rVV10": -0.33, "RPBE": -0.3}, "eV over the neutral passivated site alone and H₂O in the gas": {"start": {"HSE06": 0.54, "HISS": 0.47, "r²SCAN": 0.34, "r²SCAN+rVV10": 0.13, "RPBE": 1.06}, "top": {"HSE06": 2.44, "HISS": 2.52, "r²SCAN": 2.16, "r²SCAN+rVV10": 1.93, "RPBE": 2.79}, "end": {"HSE06": 0.32, "HISS": 0.23, "r²SCAN": 0.02, "r²SCAN+rVV10": -0.19, "RPBE": 0.76}}, "agreement_of_the_functionals": {"spread_of_the_barrier": "0.32 eV, or 17% of HSE06's barrier", "all_give_the_reaction_energy_one_sign": true}, "paths": {"HSE06": {"distance_along_it_angstrom": [0.0, 1.57, 3.23, 4.89, 6.24, 7.68, 9.16], "uncorrected_energy_eV": [0.0, 0.2, 0.83, 1.9, 0.13, -0.13, -0.22], "lengths_angstrom": {"Si4–H258": [1.49, 1.49, 1.51, 1.79, 2.74, 3.04, 3.28], "Si4–O259": [3.14, 2.82, 2.38, 1.84, 1.67, 1.66, 1.66], "H258–H261": [2.2, 2.0, 1.96, 1.17, 0.74, 0.74, 0.74], "O259–H261": [0.97, 0.96, 0.96, 1.1, 2.05, 2.22, 2.25]}}, "r²SCAN": {"distance_along_it_angstrom": [0.0, 2.32, 4.61, 6.34, 8.3, 9.45, 10.5], "uncorrected_energy_eV": [0.0, 0.38, 1.82, -0.12, -0.32, -0.32, -0.32], "lengths_angstrom": {"Si4–H258": [1.49, 1.49, 1.76, 2.89, 3.21, 3.01, 3.28], "Si4–O259": [3.13, 2.69, 1.86, 1.67, 1.66, 1.66, 1.66], "H258–H261": [2.2, 1.98, 1.16, 0.74, 0.74, 0.74, 0.74], "O259–H261": [0.97, 0.97, 1.11, 2.13, 2.24, 2.9, 2.26]}}}, "hydrogen's_vibrations_in_r²SCAN": {"moving_atoms_with_all_others_held": ["H258", "H261"], "harmonic_modes_per_cm": {"start": [446, 607, 728, 1143, 2147, 3596], "top": ["1062i", 519, 954, 1176, 1618, 1962], "end": [271, 353, 493, 505, 580, 4441]}, "zero_point_energy_to_add_eV": {"barrier": {"H": -0.151, "D": -0.107}, "reverse_barrier": {"H": -0.026, "D": -0.018}, "reaction_energy": {"H": -0.126, "D": -0.089}}}, "rates": {"about": "Estimates as (kT/h) exp(−barrier/kT), with any zero-point term above, and with no entropy or tunnelling. They are for atoms that already lie as at that end, so the supply of a reactant isn't in them. A barrier under 0.15 eV has none, nor has a path with no top between its ends, or an end that is held or that lies over a dip. The isotope ratio is from the harmonic partition functions of the modes above. An error of 0.1 eV is a factor of 18 at 125 °C, and of 6 at 400 °C.", "forward at 125 °C": {"log10_per_second": {"HSE06": -9.1, "HISS": -11.1, "r²SCAN": -8.1, "r²SCAN+rVV10": -8.0, "RPBE": -7.1}, "spread_in_decades": 4.0, "rate_over_that_with_D_for_every_moving_H": 4.3}, "forward at 400 °C": {"log10_per_second": {"HSE06": 0.1, "HISS": -1.1, "r²SCAN": 0.7, "r²SCAN+rVV10": 0.8, "RPBE": 1.3}, "spread_in_decades": 2.4, "rate_over_that_with_D_for_every_moving_H": 2.6}, "reverse at 125 °C": {"log10_per_second": {"HSE06": -13.5, "HISS": -15.7, "r²SCAN": -13.8, "r²SCAN+rVV10": -13.6, "RPBE": -12.4}, "spread_in_decades": 3.3, "rate_over_that_with_D_for_every_moving_H": 2.2}, "reverse at 400 °C": {"log10_per_second": {"HSE06": -2.5, "HISS": -3.8, "r²SCAN": -2.7, "r²SCAN+rVV10": -2.5, "RPBE": -1.9}, "spread_in_decades": 1.9, "rate_over_that_with_D_for_every_moving_H": 2.1}}, "electrons_in_HSE06": {"gap of Si, eV": 1.13, "start": {"iao_charges": {"H258": -0.11, "O259": -0.75, "H260": 0.4, "H261": 0.4, "Si4": 0.0}}, "top": {"iao_charges": {"H258": -0.27, "O259": -0.7, "H260": 0.42, "H261": 0.33, "Si4": 0.32}}, "end": {"iao_charges": {"H258": -0.01, "O259": -0.84, "H260": 0.39, "H261": 0.0, "Si4": 0.45}}}, "ends_in_HSE06": {"start": [{"atom": "H258", "bonds_angstrom": {"Si4": 1.49}}, {"atom": "O259", "bonds_angstrom": {"H260": 0.962, "H261": 0.965}, "bond_angles_degrees": [103.0]}, {"atom": "H260", "bonds_angstrom": {"O259": 0.962}}, {"atom": "H261", "bonds_angstrom": {"O259": 0.965}}, {"atom": "Si4", "bonds_angstrom": {"H258": 1.49, "Si135": 2.281, "Si15": 2.316, "Si17": 2.331}, "bond_angles_degrees": [100.3, 103.1, 106.1, 108.0, 118.4, 120.0]}], "end": [{"atom": "H258", "bonds_angstrom": {"H261": 0.741}}, {"atom": "O259", "bonds_angstrom": {"H260": 0.964, "Si4": 1.657}, "bond_angles_degrees": [117.4]}, {"atom": "H260", "bonds_angstrom": {"O259": 0.964}}, {"atom": "H261", "bonds_angstrom": {"H258": 0.741}}, {"atom": "Si4", "bonds_angstrom": {"O259": 1.657, "Si135": 2.272, "Si15": 2.307, "Si17": 2.327}, "bond_angles_degrees": [101.1, 102.3, 104.0, 106.4, 118.8, 122.5]}]}, "near_atoms_in_HSE06_angstrom": {"start": {"H261": [0.3, -2.25, 0.09], "O259": [1.12, -2.73, 0.27], "H258": [0.33, -0.23, 0.96], "H260": [0.86, -3.65, 0.14], "Si4": [1.74, 0.26, 1.01], "O199": [-1.96, -0.77, -0.95], "Si8": [-2.33, -1.05, 0.63], "Si135": [2.58, 0.21, -1.11], "O181": [-1.27, -2.23, 1.05], "Si13": [-2.08, 0.88, 2.08], "O242": [2.23, -1.15, -1.92], "H143": [0.41, 1.27, -2.93], "Si15": [1.55, 2.27, 2.14], "O188": [2.16, 1.49, -2.02], "O205": [-0.42, 3.32, -0.35], "O208": [-2.14, 2.28, -1.97], "Si124": [-2.34, -1.23, -2.46], "O142": [-0.33, 0.97, -3.46], "Si24": [-0.23, 1.52, 3.45], "Si17": [2.98, -1.45, 1.99], "O228": [-1.11, -1.89, -3.27], "Si12": [-0.72, -3.1, 2.34], "Si160": [-1.85, 1.47, -3.33], "O257": [1.23, -3.62, -2.07], "Si23": [1.17, -2.16, 3.41], "Si165": [2.6, -2.74, -1.84], "O195": [4.18, 0.35, -0.85], "Si173": [3.88, -2.9, 0.28], "O212": [-0.3, -4.58, 1.74], "Si172": [0.45, -4.65, -3.03], "O213": [0.66, 5.33, 0.88], "Si14": [0.32, -6.01, 2.25]}, "top, those over 0.1 Å from the start": {"H261": [0.0, 0.0, 0.0], "O259": [0.43, -0.9, 0.46], "H258": [0.3, 1.13, 0.1], "H260": [0.57, -1.66, -0.12], "Si4": [1.73, 0.35, 0.84], "Si8": [-2.38, -1.18, 0.63], "Si135": [2.71, 0.27, -1.18], "O181": [-1.43, -2.47, 0.95], "H143": [0.38, 1.23, -3.05], "O188": [2.27, 1.47, -2.19], "O205": [-0.44, 3.51, -0.33], "O208": [-2.01, 2.27, -1.96], "O142": [-0.36, 0.96, -3.59], "Si12": [-0.76, -3.18, 2.27], "O257": [1.15, -3.51, -1.83], "O195": [4.29, 0.42, -0.89], "O212": [-0.21, -4.62, 1.7], "Si172": [0.45, -4.59, -2.85], "O213": [0.87, 5.32, 0.9]}, "end, those over 0.1 Å from the start": {"H261": [-0.08, 0.43, -1.22], "O259": [0.29, -0.26, 0.89], "H258": [0.21, 0.77, -1.8], "H260": [0.17, -1.15, 0.55], "Si4": [1.84, 0.31, 1.0], "O199": [-2.14, -0.74, -0.93], "Si135": [2.7, 0.24, -1.1], "O181": [-1.24, -2.32, 0.91], "H143": [-0.34, 0.12, -3.86], "O188": [2.43, 1.46, -2.12], "O208": [-1.98, 2.25, -2.04], "Si124": [-2.48, -1.17, -2.44], "O142": [-0.59, 1.04, -4.0], "O228": [-1.19, -1.68, -3.29], "Si12": [-0.71, -3.14, 2.24], "Si160": [-2.04, 1.5, -3.46], "O257": [1.13, -3.54, -1.77], "O195": [4.29, 0.26, -0.77], "O212": [-0.21, -4.59, 1.68], "Si172": [0.42, -4.59, -2.8], "O213": [0.77, 5.32, 0.85]}}, "other_routes_in_r²SCAN": ["Its top lies 0.22 eV under the given one's, and in it Si135–O259 also breaks."], "run_times": ["r²SCAN relaxation in our DFT code (257 atoms): 65 s on 16 vCPUs (AMD EPYC).", "r²SCAN single point with a search for lower states in our DFT code, 4 runs (257 to 260 atoms): 113 to 238 s each on 16 vCPUs (AMD EPYC, Intel Xeon).", "sketches of the reaction's routes from a model of springs: 5 s on 2 vCPUs (AMD EPYC).", "searches for saddles and their ends with a learned potential, and not DFT (260 atoms): 172 s on one shared H100.", "r²SCAN single point in our DFT code, 2 runs (260 atoms): 55 to 60 s each on 16 vCPUs (Intel Xeon 6975P-C).", "r²SCAN relaxation of a reaction's end in our DFT code, 4 runs (260 atoms): 209 to 537 s each on 16 vCPUs (AMD EPYC 9755, Intel Xeon).", "r²SCAN elastic band in our DFT code, 2 runs (260 atoms): 1,870 to 2,908 s each on 16 vCPUs (Intel Xeon).", "HSE06 relaxation in our DFT code (257 atoms): 22 s on one H200.", "HSE06 single point with a search for lower states in our DFT code (257 atoms): 37 s on one H200.", "HSE06 relaxation of a reaction's end in our DFT code, 2 runs (260 atoms): 397 to 757 s each on 16 vCPUs (AMD EPYC, AMD EPYC 9755).", "HSE06 elastic band in our DFT code (260 atoms): 4,213 s on 32 vCPUs (Intel Xeon).", "HSE06 single point with a search for lower states in our DFT code, 3 runs (260 atoms): 34 to 35 s each on one H100.", "HISS single point with a search for lower states in our DFT code, 3 runs (260 atoms): 48 to 49 s each on one H100.", "HISS single point with a search for lower states in our DFT code (257 atoms): 46 s on one H200.", "RPBE single point with a search for lower states in our DFT code, 4 runs (257 to 260 atoms): 91 to 210 s each on 16 vCPUs (AMD EPYC, Intel Xeon).", "r²SCAN+rVV10 single point with a search for lower states in our DFT code, 4 runs (257 to 260 atoms): 131 to 312 s each on 16 vCPUs (AMD EPYC, AMD EPYC 9755, Intel Xeon).", "r²SCAN displacements of hydrogen in our DFT code, 3 runs (260 atoms): 399 to 808 s each on 16 vCPUs (Intel Xeon)."]}